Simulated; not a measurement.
{"material": "amorphous As₂₉Ge₂₇Te₄₄", "family": "selector and phase-change alloys", "design": {"base": "Te", "second": "As", "second_percent": 29, "third": "Ge", "third_percent": 27, "fourth": null, "fourth_percent": 0}, "nominal_atomic_percent": {"As": 29.0, "Ge": 27.0, "Te": 44.0}, "method": "One cell of this glass, which learned potentials quenched from the melt and DFT then relaxed. One cell's values scatter about the glass's. The melts were cooled under a load, which was chosen to bring six trial glasses near their measured densities. So fast a quench leaves more disorder than a real glass has, and the composition may really crystallise or unmix. VASP then calculated the cells in r²SCAN+rVV10 at one k-point, without spin. A cell counts as relaxed if no force is over 0.15 eV/Å. A learned potential proposes how the ions follow a strain or a field, and directions in which it slides are pinned. That can leave one cell's modulus a fifth too high. The moduli are Voigt's averages, an upper bound. Neighbours are counted within 0.4 Å of the sum of their covalent radii but not across four-membered rings, and their means are over the atoms. The mean bond length averages each kind of bond's median. The formation energy is from the elements' crystals and molecules, whose runs had their own cutoff and k-meshes, with no correction. The electrons' responses are plain r²SCAN's. The spectrum is of independent electrons on a finer mesh, with the empty bands raised by HSE06's shift. Tauc's line is fitted where α is 100,000 to 400,000 per cm. The index is at 1550 nm, from that spectrum alone. The index leaves out the defects' absorption, below the Tauc gap or under 0.25 eV in r²SCAN. A nearly gapless cell's index can be a fifth from the others'.", "check_against_measurements": {"summary": "Against measurements on chalcogenide films and glasses, this method's mean error, and its root-mean-square error in a change, were: density 3% low and 4% (32 cases, and 1 with no value); Young's modulus 14% low and 20% (32 cases); index 7% high and 11% (18 cases); dielectric constant κ 4% high and 24% (8 cases, and 2 with no value); Tauc gap 22% low and 29% (27 cases). Over amorphous materials of all sorts, they were 1% high and 2% for 50 bond lengths, and 1% high and 13% for 53 coordination numbers. Between like materials the Tauc gap did no better than predicting no change. There were too few cases to judge dielectric constant κ. No formation energy or thermal conductivity was compared.", "properties": {"density": {"bar": "met", "least_change_taken_as_resolved": "10%"}, "Young's modulus": {"bar": "missed, with an error in a change of 20%, against a bar of 13% and 44% for predicting no change", "least_change_taken_as_resolved": "22%"}, "refractive index": {"bar": "missed, with an error in a change of 11%, against a bar of 3.5% and 22% for predicting no change", "least_change_taken_as_resolved": "13%"}, "mean bond length": {"bar": "missed, with an error in a change of 2.7% among films, against a bar of 2% and 22% for predicting no change", "least_change_taken_as_resolved": "4%"}, "mean coordination number": {"bar": "missed, with an error in a change of 13% (15% among films), against a bar of 10% and 69% for predicting no change", "least_change_taken_as_resolved": "17%"}}, "failed": {"Tauc gap, between like materials": "an error in a change of 29%, against a bar of 9% and 24% for predicting no change"}}, "atoms_in_the_cell": {"As": 30, "Ge": 28, "Te": 45}, "density_g_per_cm3": 5.285, "youngs_modulus_gpa": 24.422, "mean_coordination": 2.854, "mean_bond_length_angstrom": 2.619, "formation_energy_ev_per_atom": 0.079, "static_dielectric_constant": 23.112, "refractive_index": 4.552, "tauc_gap_ev": 0.517, "bulk_modulus_gpa": 18.09, "shear_modulus_gpa": 9.577, "electronic_dielectric_constant": 16.062, "hse06_gap_between_levels_at_gamma_ev": 0.655, "failures": [], "structure_from_the_learned_potential": {"cubic_cell_side_angstrom": 14.712, "positions_angstrom": {"As": [[4.053, 4.377, 2.141], [12.218, 13.267, 4.142], [14.17, 11.48, 7.545], [10.565, 1.507, 3.004], [13.087, 14.455, 6.176], [13.814, 1.726, 4.773], [14.643, 4.32, 2.498], [11.156, 12.324, 10.272], [6.584, 14.634, 13.949], [11.764, 6.193, 10.499], [3.372, 0.988, 12.444], [6.395, 2.516, 6.734], [9.947, 14.266, 4.468], [10.782, 0.689, 6.554], [3.556, 12.044, 1.459], [11.209, 9.269, 12.711], [3.207, 13.512, 3.402], [13.471, 9.179, 7.996], [2.056, 3.624, 12.838], [4.962, 12.018, 5.474], [7.237, 0.208, 6.675], [4.789, 10.16, 2.618], [12.963, 7.711, 12.003], [10.402, 7.786, 9.182], [12.888, 0.523, 2.755], [4.656, 13.198, 9.485], [9.49, 9.289, 10.902], [11.495, 2.53, 5.077], [10.573, 10.105, 1.631], [5.093, 1.872, 13.991]], "Ge": [[4.67, 0.844, 10.328], [1.877, 5.471, 1.51], [8.149, 3.438, 14.338], [13.074, 9.915, 1.828], [4.035, 11.401, 11.997], [5.076, 13.823, 7.142], [7.778, 5.898, 5.267], [8.167, 10.596, 8.805], [13.545, 12.539, 9.672], [7.671, 8.205, 12.377], [4.861, 9.263, 0.285], [7.697, 7.312, 1.61], [11.052, 4.597, 6.434], [12.266, 12.186, 13.805], [3.722, 7.479, 11.97], [10.221, 5.61, 12.309], [0.855, 7.922, 7.41], [4.564, 1.983, 5.183], [14.271, 8.953, 10.346], [8.661, 6.015, 9.094], [14.311, 8.054, 0.689], [13.332, 4.673, 13.708], [8.37, 0.158, 8.983], [0.137, 0.658, 12.112], [2.72, 11.156, 6.011], [3.87, 1.97, 1.457], [4.963, 8.485, 7.903], [5.811, 12.8, 0.778]], "Te": [[1.722, 0.597, 2.106], [7.687, 5.593, 11.487], [5.665, 8.912, 10.616], [5.652, 0.861, 3.057], [1.285, 6.025, 13.691], [12.369, 0.152, 13.176], [2.751, 13.373, 13.403], [3.176, 4.096, 4.593], [6.474, 6.144, 7.606], [10.195, 7.347, 14.276], [14.294, 2.652, 0.499], [0.117, 11.199, 11.554], [5.56, 6.807, 14.588], [10.25, 12.608, 0.983], [2.892, 0.431, 6.48], [13.348, 4.629, 7.675], [12.81, 6.006, 1.628], [8.92, 4.882, 1.777], [3.236, 2.564, 8.956], [14.619, 3.303, 11.369], [14.243, 12.064, 0.968], [14.532, 0.176, 9.512], [6.615, 10.214, 6.524], [2.827, 8.54, 5.757], [7.133, 11.398, 2.593], [10.677, 3.258, 13.149], [0.223, 5.903, 5.864], [7.029, 1.855, 10.592], [7.165, 12.76, 10.2], [3.907, 4.362, 11.063], [9.663, 3.672, 8.451], [1.101, 11.977, 4.146], [2.665, 9.575, 13.548], [10.62, 0.133, 10.883], [6.119, 7.211, 3.834], [1.644, 7.903, 2.434], [10.224, 6.835, 5.339], [6.318, 11.012, 13.582], [1.595, 7.274, 9.969], [8.53, 0.965, 0.663], [1.938, 11.555, 8.43], [10.312, 12.013, 7.786], [10.372, 10.165, 4.279], [7.787, 3.356, 4.596], [13.054, 9.428, 4.448]]}}, "structure_relaxed_by_dft": {"cubic_cell_side_angstrom": 14.658, "positions_angstrom": {"As": [[4.064, 4.449, 2.268], [11.739, 13.127, 3.822], [14.267, 11.42, 7.431], [10.647, 1.678, 2.741], [12.61, 14.102, 6.011], [13.684, 1.38, 4.787], [14.537, 4.095, 2.553], [11.139, 12.343, 10.138], [6.441, 14.634, 13.875], [11.826, 6.175, 10.383], [3.267, 1.028, 12.504], [6.5, 2.524, 6.821], [9.607, 14.432, 4.011], [10.439, 0.652, 6.249], [3.49, 11.984, 1.609], [11.319, 9.188, 12.741], [3.193, 13.508, 3.537], [13.454, 9.17, 7.935], [2.182, 3.699, 12.742], [5.012, 11.982, 5.487], [7.27, 0.183, 6.83], [4.847, 10.204, 2.772], [13.057, 7.673, 11.914], [10.411, 7.778, 9.153], [12.819, 0.381, 2.607], [4.657, 13.103, 9.626], [9.568, 9.249, 10.925], [11.452, 2.493, 4.959], [10.442, 10.003, 1.543], [5.01, 1.981, 14.035]], "Ge": [[4.648, 0.849, 10.412], [1.797, 5.424, 1.674], [8.044, 3.429, 14.183], [12.944, 9.83, 1.857], [3.955, 11.345, 12.039], [5.096, 13.72, 7.247], [7.867, 5.902, 5.239], [8.157, 10.591, 8.888], [13.495, 12.612, 9.445], [7.755, 8.182, 12.396], [4.797, 9.229, 0.408], [7.608, 7.315, 1.427], [11.136, 4.563, 6.406], [12.389, 12.076, 13.7], [3.706, 7.467, 12.153], [10.306, 5.5, 12.221], [0.866, 7.888, 7.283], [4.622, 2.008, 5.318], [14.308, 9.009, 10.264], [8.639, 6.001, 8.998], [14.106, 7.943, 0.666], [13.269, 4.582, 13.683], [8.31, 0.185, 9.164], [0.406, 0.604, 11.519], [2.774, 11.095, 6.006], [3.864, 2.021, 1.582], [4.826, 8.452, 8.018], [5.675, 12.814, 0.778]], "Te": [[1.736, 0.591, 2.187], [7.757, 5.619, 11.44], [5.65, 8.796, 10.717], [5.631, 0.873, 3.182], [1.203, 5.97, 13.783], [12.72, 0.065, 12.942], [2.77, 13.358, 13.5], [3.251, 4.141, 4.743], [6.396, 6.095, 7.548], [10.345, 7.217, 14.232], [14.306, 2.545, 0.436], [0.118, 11.35, 11.411], [5.284, 6.724, 14.484], [10.144, 12.484, 0.779], [2.927, 0.408, 6.566], [13.463, 4.524, 7.59], [12.696, 5.782, 1.682], [8.781, 4.91, 1.701], [3.323, 2.57, 8.892], [0.04, 3.294, 11.277], [14.199, 11.977, 1.029], [14.289, 0.342, 8.967], [6.561, 10.143, 6.632], [2.95, 8.455, 5.695], [7.151, 11.465, 2.58], [10.569, 3.122, 13.11], [0.138, 5.968, 5.666], [7.013, 1.878, 10.76], [7.157, 12.717, 10.365], [3.942, 4.549, 10.92], [9.657, 3.64, 8.404], [1.045, 11.982, 4.243], [2.571, 9.629, 13.712], [10.626, 0.199, 10.804], [6.317, 7.382, 3.813], [1.431, 7.901, 2.499], [10.365, 6.844, 5.308], [6.257, 10.953, 13.599], [1.658, 7.345, 9.8], [8.39, 0.987, 0.644], [2.046, 11.418, 8.469], [10.166, 12.015, 7.716], [10.14, 10.107, 4.197], [7.742, 3.343, 4.567], [12.825, 9.395, 4.497]]}}, "run_times": ["melt and quench on a learned NEP in LAMMPS, and an anneal on PET-MAD-S 1.6, 6 runs (97 to 103 atoms): 1,050 to 1,149 s each on 4 vCPUs (AMD EPYC).", "r²SCAN+rVV10 relaxation in VASP, 6 runs (97 to 103 atoms): 511 to 1,363 s each on 16 vCPUs (AMD EPYC).", "r²SCAN response to a field in VASP, 4 runs (97 to 103 atoms): 2,114 to 4,054 s each on 16 vCPUs (AMD EPYC).", "r²SCAN+rVV10 force constants in VASP, 4 runs (97 to 103 atoms): 483 to 816 s each on 16 vCPUs (AMD EPYC, Intel Xeon).", "r²SCAN+rVV10 elastic constants in VASP, 6 runs (97 to 103 atoms): 776 to 1,310 s each on 16 vCPUs (AMD EPYC, Intel Xeon).", "HSE06 levels in VASP, 4 runs (97 to 103 atoms): 196 to 278 s each on 16 vCPUs (AMD EPYC).", "r²SCAN optical spectrum in VASP, 4 runs (97 to 103 atoms): 390 to 652 s each on 16 vCPUs (AMD EPYC, Intel Xeon)."]}